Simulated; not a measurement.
{"formula": "CaLa2Se4", "space_group": "I-42d", "property": "dielectric response", "method": {"name": "r²SCAN perturbation theory for the field, and r²SCAN+rVV10 finite displacements for the vibrations, at 0 K", "program": "dft", "known_error": "In our tests against measurements, in r²SCAN, electronic permittivities of main-group and closed-shell compounds were typically 4% too high (65 crystals), and static ones from 20 to 40 were 16% off (20, mostly measured at room temperature)."}, "notes": ["The indices and the reflectance, at normal incidence, hold well below the gap and above the vibrations, and the polarisability is by Clausius and Mossotti's relation. A single permittivity is a mean over directions, and the single index and the reflectance follow from the mean electronic permittivity. The principal indices are listed lowest first, and the birefringence is their spread.", "Tensors have x along a and y in the plane of a and b, and a Born tensor is that of the atom at its site's listed position, with a row for each direction of the field.", "The listed frequencies are harmonic, at Γ and transverse, with each degenerate set given once. Stability away from Γ wasn't calculated.", "The static permittivity is for a cell that keeps its shape, so it leaves out any part from a piezoelectric strain.", "The remaining notes are on the crystal's structure and ground state.", "The gap in r²SCAN+rVV10 is typically 20 to 30% too narrow, by our tests."], "values": {"static_permittivity": 20.1, "electronic_permittivity": 7.65, "ionic_permittivity": 12.4, "refractive_index": 2.77, "principal_refractive_indices": [2.76, 2.76, 2.777], "birefringence": 0.017, "reflectance_below_the_gap": 0.22, "electronic_polarisability_Å3_per_formula_unit": 30.1, "static_permittivity_tensor": [[19.0, 0, 0], [0, 19.0, 0], [0, 0, 22.2]], "electronic_permittivity_tensor": [[7.62, 0, 0], [0, 7.62, 0], [0, 0, 7.71]], "born_charges_e": [{"site": "Ca", "mean": 2.62, "tensor": [[2.5, 0.05, 0], [-0.05, 2.5, 0], [0, 0, 2.86]]}, {"site": "La", "mean": 4.13, "tensor": [[4.0, 0, 0], [0, 4.39, -0.17], [0, -0.19, 4.0]]}, {"site": "Se", "mean": -2.72, "tensor": [[-3.07, 0.1, 0.25], [0.11, -2.37, -0.16], [0.41, -0.04, -2.71]]}], "infrared_active_frequencies_cm-1": [78, 79, 87, 102, 103, 112, 126, 133, 141, 144, 150, 164, 173, 184, 189], "permittivity_that_each_adds": [0.35, 0.03, 0.68, 0.58, 1.13, 0.81, 3.66, 2.3, 0.01, 0.54, 0.54, 0.23, 0.97, 0.26, 0.36], "other_optical_frequencies_cm-1": [78, 79, 83, 106, 110, 116, 125, 144, 155, 158, 161, 163, 165, 179], "highest_polar_longitudinal_frequency_cm-1": 230}, "structure": {"cell": {"a": 8.986, "c": 9.066}, "sites": [["Ca", "4a", 0, 0, 0], ["La", "8d", 0.3713, 0.25, 0.125], ["Se", "16e", 0.073, 0.18, 0.3025]], "relaxed_in": "r²SCAN+rVV10", "starting_structure": "a calculated one, made by putting other elements into a structure from the Materials Project or the Crystallography Open Database and relaxing it with the learned potential PET-OMat"}, "ground_state": {"method": "r²SCAN+rVV10", "program": "dft", "energy_above_hull_meV_per_atom": 6, "magnetic_order": "none"}, "notes_on_the_results": {"notes": ["Of the 12.4 that the ions add to the mean permittivity, 3.66 comes from the vibration at 126 cm⁻¹ (kinetic energy 42% Se, 32% La and 26% Ca), 2.30 from that at 133 cm⁻¹ (66% Se and 32% La) and 1.13 from that at 103 cm⁻¹ (50% La and 48% Se). The lowest vibration that adds 0.1 or more is at 78 cm⁻¹ (56% La, 24% Ca and 20% Se), and adds 0.35. The polar vibrations' mean frequency, weighted by what each adds and taken over inverse squares, is 121 cm⁻¹.", "The lowest optical vibration's kinetic energy is 98% La, and the highest one's 83% Ca."]}, "run_times": {"this_property": ["r²SCAN+rVV10 finite-difference Γ-point phonons with their ground state (14 atoms, 45 k-points): 3.1 min on 16 vCPUs (Intel Xeon).", "r²SCAN DFPT permittivity and Born charges with their ground state (14 atoms, 45 k-points, further k-points of its own for the field's response): 37 s on 16 vCPUs (AMD EPYC).", "Together these used 59 vCPU-minutes."]}}